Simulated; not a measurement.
{"formula": "ScRhSi", "space_group": "P-62m", "property": "relaxed structure and formation energy", "method": {"name": "r²SCAN", "program": "dft", "known_error": "On alloys and other crystals with few anions or none in our tests, it missed measured formation enthalpies by 0.05 eV per atom and volumes by 1.5% on average. Its competing phases and elements may have used any of our builds. Put on one zero, their energies agreed within 0.13 meV per atom in nine of ten, but about one magnetic run in fifty ended in another state."}, "notes": ["A learned potential took the relaxation's first steps, and DFT finished it. No distortion of lower symmetry was looked for, except any that an order of spins or orbitals brings, so the crystal may be unstable against one.", "The hull is built from a list of measured and predicted phases of these elements, in the same method. Most of those were relaxed by a learned potential and then loosely by DFT, which in a few left the potential's cell as it was.", "In our tests the cohesive energies of 22 transition metals missed by 0.4 eV per atom on average, and a compound carries its elements' errors in proportion.", "The states at the Fermi level are averaged over about 0.1 eV.", "A label such as Si1 counts that element's sites, in the structure's order.", "The formation energy is relative to hcp Sc (ferromagnetic in r²SCAN, unlike the real metal; the moments lower that metal by about 40 meV per Sc atom), fcc Rh and diamond Si."], "structure": {"cell": {"a": 6.579, "c": 3.764}, "sites": [["Sc", "3f", 0.4189, 0, 0], ["Rh", "3g", 0.7559, 0, 0.5], ["Si", "1a", 0, 0, 0], ["Si", "2d", "1/3", "2/3", 0.5]], "relaxed_in": "r²SCAN", "before_relaxation": {"source": "a calculated one from the Open Quantum Materials Database", "space_group": "P-62m", "cell": {"a": 6.617, "c": 3.773}, "sites": [["Sc", "3f", 0.4193, 0, 0], ["Rh", "3g", 0.7547, 0, 0.5], ["Si", "1a", 0, 0, 0], ["Si", "2d", "1/3", "2/3", 0.5]]}}, "values": {"formation_energy_eV_per_atom": -1.139, "energy_above_hull_meV_per_atom": 35, "cohesive_energy_eV_per_atom": 5.85, "band_gap_eV": 0.0, "states_at_fermi_level_per_eV_per_atom": 0.3, "unenhanced_sommerfeld_coefficient_mJ_per_K2_per_mol_of_atoms": 0.7, "density_g_per_cm3": 6.21, "volume_Å3_per_atom": 15.68, "magnetic_order": "none", "dimensions_of_bonding": 3, "is_polar": false, "nearest_neighbours_Å": {"Rh–Si": 2.47, "Sc–Si": 2.73}, "neighbours": {"Sc": "5 Si (4 at 2.73 and 1 at 2.76 Å), 6 Rh (2 at 2.91 and 4 at 3.05 Å) and 4 Sc at 3.42 Å", "Rh": "4 Si (2 at 2.47 and 2 at 2.54 Å), 2 Rh at 2.78 Å and 6 Sc (2 at 2.91 and 4 at 3.05 Å)", "Si1": "6 Rh at 2.47 Å and 3 Sc at 2.76 Å", "Si2": "3 Rh at 2.54 Å and 6 Sc at 2.73 Å"}, "shortest_distances_of_other_pairs_Å": {"Si–Si": 3.76}, "lowest_mixture_of_other_formulas": [{"formula": "Sc3Rh2Si3", "space_group": "Cmcm", "share_of_atoms": 0.533, "formation_energy_eV_per_atom": -1.087, "structure_is_by_analogy": true}, {"formula": "Sc4Rh7Si6", "space_group": "Im-3m", "share_of_atoms": 0.378, "formation_energy_eV_per_atom": -1.115, "structure_is_by_analogy": true}, {"formula": "ScRh", "space_group": "Pm-3m", "share_of_atoms": 0.089, "formation_energy_eV_per_atom": -1.075, "structure_is_from": "the Materials Project"}], "energy_above_that_mixture_meV_per_atom": -42}, "notes_on_the_results": {"notes": ["The crystal lies 35 meV per atom above another structure of this formula, one from the Materials Project in space group Pnma. That structure has a formation energy of −1.174 eV per atom and 15.9 Å³ per atom, and is listed with 12 atoms in its primitive cell. On its own mesh of k-points, that structure's gap is zero in r²SCAN. The Materials Project or the COD lists a sample in that space group.", "The relaxed crystal is itself among the listed phases, one built by analogy with a form of ScRhGe.", "No lower state came from starting with parallel spins.", "Its electrons could fill whole bands, but these overlap the next by at least 1.65 eV."]}, "run_times": {"relaxation_and_ground_state": ["The learned potential PET-MAD, first guess at the structure, which DFT may not use (9 atoms): 17 s on 4 vCPUs (AMD EPYC).", "r²SCAN single point, 5 runs (9 atoms): from 9 s (270 k-points, light settings) to 16 s (832 k-points) on 4 vCPUs (Intel Xeon), summing to 68 s.", "r²SCAN relaxation (9 atoms, 360 k-points, 4 steps): 21 s on 4 vCPUs (Intel Xeon).", "r²SCAN single point with band energies (9 atoms, 396 k-points, bands at 148 k-points): 16 s on 4 vCPUs (Intel Xeon).", "Together these used 8.1 vCPU-minutes."]}}